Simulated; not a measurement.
{"material": "amorphous SiO₂/largely crystalline HfO₂ with an oxide layer of 75% P and 25% Po", "family": "dipole layers between amorphous silica and largely crystalline hafnia", "design": {"dopant": "P", "codopant": "Po", "share": 25}, "added_cations_1e14_per_cm2": {"P": 5.44, "Po": 1.81}, "method": "Learned potentials made this structure. NEP89 quenched the two films, and PET-MAD relaxed them, and then, with every mass set to 25 u, melted the middle of the stack at 5000 K, held it at 3200 K for 4.5 ps, cooled it to 1400 K in 9 ps and then to 100 K, and relaxed it. r²SCAN at 500 eV (PAW, Γ point, dipole correction) then relaxed it for up to 12 steps, towards 0.12 eV/Å. Atoms tagged 0 stayed where the potentials put them, and those tagged 2 moved as one body. The undoped stacks' and crystalline oxides' values were calculated beforehand in the DFT code, with the same PAW files. A threshold shift is the vacuum step of a blank, which is the same stack with a layer of HfO₂, less this stack's. In trials with P alone, no chain of bonds joined the silica to the hafnia in 3 of 16 cells. The shift of such a cell is that of two separate faces with the oxide between them, and not of a bonded gate stack.", "check_against_measurements": "This method missed its check: for six elements, differences between mean shifts were 0.32 V off, where 0.25 was allowed and predicting no change gives 0.44. That supports a large change's direction, and not its size. The other quantities are unchecked. No measured shift was compared for P. No measured shift was compared for Po.", "limits": "There is no silicon channel, gate metal or fixed charge, and the layer was put at the interface by hand. The potentials have no explicit long-range electrostatics. PET-MAD's energies favour large dipoles more than r²SCAN's do, so it probably exaggerates differences between layers. The slab's free faces can set its gap. The melt's height is fixed by an assumed volume for each oxide, which the added thickness mostly repeats.", "note": "This is one small glass. Its step scatters from glass to glass by 0.6 to 1.2 V, depending on the layer, so only the mean of many is a prediction. A state's shares are as the DFT code divides it among the atoms, and another division would give other shares.", "zero_of_the_shifts": "The blank only adds HfO₂ to HfO₂, which should shift nothing, yet its vacuum step lies 0.26 ± 0.05 V from that of the stack with no layer, for an unknown cause. So the zero of these shifts is unsure by about that much, and those from the blank were mostly more negative than the measured ones.", "threshold_shift_of_all_cells_V": {"mean": -1.216, "standard_error": 0.086, "cells": 121, "mean_from_the_stack_with_no_layer": -0.967}, "r2SCAN": {"vacuum_step_hafnia_less_silica_eV": 0.347, "slab_gap_eV": 2.932, "highest_filled_state_shares": {"O": 0.96, "Si": 0.0, "Hf": 0.04, "P": 0.0, "Po": 0.0}, "lowest_empty_state_shares": {"O": 0.45, "Si": 0.01, "Hf": 0.02, "P": 0.04, "Po": 0.48}, "threshold_shift_V": -1.935, "largest_force_left_eV_per_angstrom": 0.138, "dopants": {"P": {"effective_coordination_number": 3.95, "oxygen_bond_angstrom": 1.536, "share_of_its_oxygens_on_Si": 0.0, "share_of_its_oxygens_on_Hf": 0.7}, "Po": {"effective_coordination_number": 3.54, "oxygen_bond_angstrom": 2.078, "share_of_its_oxygens_on_Si": 0.12, "share_of_its_oxygens_on_Hf": 0.25}}, "Si_O_Si_bridges": 47, "oxygens_on_one_Si": 2, "O_O_bonds": 0}, "structure_from_the_learned_potentials": {"cell_angstrom": [10.5, 10.5, 30.0], "elements": "O Si O O Si O O O O O O O Si Si O O Si Si O O Si O O O O O O Si Si O Si Si O Si Si Si O Si O O O Si Si O O O O O Si Si O O Si Si O O O O O O Si O O O O Si O O O O Si O O O O Hf O O Hf O O O O O O O Hf O O O O O O Hf O O O O Hf O O O Hf Hf O O Hf Hf O O O O O O O O Hf O Hf O Hf Hf O Hf O Hf O Hf O Hf Hf O Hf O O Hf O Hf Hf O O Hf O Hf O O O O O O O P Po O P O O P O O P P P O Po O O O O O O", "tags": "111010100010011100000100100111111011000101011111000100100001010010110010122222112211112221212122112212111122211111121222122221212111212122211211111111111111111111111111111", "positions_angstrom": [[2.595, 5.438, 10.136], [1.929, 8.151, 11.83], [0.035, 1.78, 10.697], [10.174, 3.996, 5.138], [5.02, 1.635, 11.546], [6.128, 1.006, 5.616], [5.463, 1.49, 9.982], [4.032, 7.667, 8.239], [0.287, 7.834, 7.454], [8.171, 8.088, 7.803], [5.33, 0.187, 12.254], [9.475, 1.37, 5.529], [5.433, 10.312, 6.51], [3.333, 4.168, 9.406], [9.803, 8.506, 9.787], [8.965, 10.263, 11.522], [9.619, 8.668, 8.204], [2.504, 10.096, 6.772], [2.319, 4.42, 5.516], [2.261, 8.677, 5.97], [0.765, 8.012, 5.91], [6.862, 7.081, 9.831], [1.303, 0.606, 6.399], [10.314, 9.224, 5.299], [8.374, 7.662, 11.868], [5.412, 8.695, 6.193], [7.575, 3.194, 5.44], [2.404, 5.291, 11.73], [4.687, 9.272, 11.808], [4.831, 4.223, 10.052], [6.881, 7.112, 11.441], [8.959, 1.297, 10.964], [10.325, 4.162, 9.718], [4.936, 7.294, 6.935], [5.34, 4.422, 11.598], [0.858, 3.157, 10.469], [6.409, 2.52, 7.742], [6.594, 1.3, 8.804], [6.242, 6.45, 7.382], [2.258, 2.949, 9.666], [8.523, 5.543, 8.362], [9.497, 8.748, 11.353], [10.264, 0.127, 6.183], [8.033, 1.327, 9.608], [1.399, 3.946, 11.906], [3.21, 8.936, 12.476], [6.435, 5.584, 11.865], [5.747, 8.072, 12.09], [9.132, 2.937, 5.846], [0.816, 5.0, 5.77], [6.099, 10.469, 7.993], [2.17, 8.092, 10.228], [6.217, 2.586, 6.117], [9.75, 4.507, 8.236], [1.9, 6.626, 12.41], [9.269, 3.171, 7.451], [0.504, 5.069, 7.368], [4.152, 6.164, 6.059], [0.719, 6.55, 5.206], [4.434, 9.331, 10.206], [3.755, 4.588, 6.289], [3.865, 4.786, 12.359], [2.544, 9.824, 8.364], [3.454, 4.271, 7.853], [0.427, 8.686, 12.144], [7.463, 6.754, 8.375], [5.835, 2.975, 12.095], [8.475, 2.192, 12.222], [3.888, 0.28, 6.369], [4.923, 3.544, 5.791], [3.302, 8.706, 9.244], [9.679, 10.195, 7.646], [2.501, 0.527, 19.288], [2.71, 2.39, 22.842], [10.484, 2.382, 23.037], [4.114, 7.632, 23.332], [2.742, 0.633, 24.793], [7.994, 0.634, 24.793], [3.029, 2.283, 20.644], [8.646, 5.996, 15.458], [10.478, 5.878, 23.041], [7.988, 4.133, 24.808], [1.021, 5.819, 20.277], [4.731, 9.666, 19.341], [9.679, 3.914, 14.436], [7.418, 10.499, 17.373], [9.361, 4.129, 23.332], [2.738, 4.13, 24.803], [0.304, 0.627, 24.852], [2.631, 0.842, 16.579], [2.702, 5.876, 22.845], [7.872, 1.664, 15.217], [7.952, 5.876, 22.847], [4.08, 0.591, 18.019], [7.961, 2.392, 22.847], [10.485, 9.377, 23.033], [9.219, 1.591, 18.841], [1.15, 2.374, 20.293], [1.452, 2.381, 24.424], [7.991, 7.63, 24.798], [3.426, 5.188, 18.64], [5.55, 7.636, 24.862], [7.959, 1.995, 17.344], [0.355, 0.669, 19.66], [7.063, 9.011, 15.251], [8.688, 4.085, 21.24], [4.114, 4.133, 23.332], [6.703, 2.384, 24.429], [5.231, 9.381, 23.04], [1.776, 3.103, 16.961], [6.828, 0.685, 20.773], [3.645, 4.148, 21.171], [6.944, 7.79, 20.67], [2.488, 4.682, 14.673], [0.045, 1.358, 16.34], [0.3, 7.63, 24.857], [5.397, 4.154, 18.535], [5.554, 0.633, 24.855], [9.366, 7.628, 23.329], [5.547, 4.133, 24.861], [6.018, 9.464, 20.887], [4.12, 0.635, 23.328], [2.739, 7.63, 24.799], [6.698, 5.882, 24.432], [5.235, 2.385, 23.039], [8.14, 2.198, 20.62], [5.228, 5.884, 23.046], [2.836, 9.396, 20.632], [2.709, 9.38, 22.844], [3.047, 5.948, 20.444], [7.626, 5.897, 20.743], [9.539, 0.841, 21.215], [1.451, 9.377, 24.424], [9.591, 7.287, 21.064], [7.961, 9.38, 22.845], [2.311, 5.042, 16.604], [0.297, 4.128, 24.858], [9.371, 0.629, 23.327], [6.701, 9.382, 24.426], [3.964, 0.558, 21.326], [0.932, 9.551, 20.637], [1.447, 5.877, 24.428], [3.961, 7.672, 21.223], [2.905, 3.074, 13.597], [0.273, 5.188, 16.338], [2.507, 7.839, 19.204], [8.752, 3.789, 16.767], [0.096, 7.479, 18.666], [4.514, 2.624, 14.661], [1.631, 1.97, 14.628], [6.257, 4.432, 14.853], [5.324, 3.52, 15.611], [9.443, 1.838, 14.116], [4.359, 4.385, 16.491], [6.554, 9.475, 16.608], [1.156, 9.437, 17.717], [9.088, 5.734, 19.285], [10.226, 6.554, 19.883], [6.578, 5.47, 17.537], [4.291, 2.382, 18.944], [1.502, 1.793, 16.204], [1.47, 8.028, 18.045], [9.459, 4.699, 15.799], [1.955, 7.085, 16.945], [6.673, 6.582, 15.912], [6.512, 8.118, 17.427], [5.135, 10.087, 16.573], [7.038, 2.886, 18.959], [5.931, 5.107, 20.177], [3.494, 1.99, 11.958], [5.943, 2.646, 16.728]]}, "structure_after_r2SCAN": {"cell_angstrom": [10.5, 10.5, 30.0], "elements": "O Si O O Si O O O O O O O Si Si O O Si Si O O Si O O O O O O Si Si O Si Si O Si Si Si O Si O O O Si Si O O O O O Si Si O O Si Si O O O O O O Si O O O O Si O O O O Si O O O O Hf O O Hf O O O O O O O Hf O O O O O O Hf O O O O Hf O O O Hf Hf O O Hf Hf O O O O O O O O Hf O Hf O Hf Hf O Hf O Hf O Hf O Hf Hf O Hf O O Hf O Hf Hf O O Hf O Hf O O O O O O O P Po O P O O P O O P P P O Po O O O O O O", "tags": "111010100010011100000100100111111011000101011111000100100001010010110010122222112211112221212122112212111122211111121222122221212111212122211211111111111111111111111111111", "positions_angstrom": [[2.549, 5.346, 10.187], [1.905, 8.045, 11.825], [-0.001, 1.707, 10.654], [10.174, 3.996, 5.138], [4.98, 1.556, 11.526], [6.128, 1.006, 5.616], [5.488, 1.453, 9.984], [4.032, 7.667, 8.239], [0.287, 7.834, 7.454], [8.171, 8.088, 7.803], [5.293, 0.124, 12.262], [9.475, 1.37, 5.529], [5.433, 10.312, 6.51], [3.288, 4.116, 9.405], [9.798, 8.452, 9.777], [8.944, 10.178, 11.495], [9.619, 8.668, 8.204], [2.504, 10.096, 6.772], [2.319, 4.42, 5.516], [2.261, 8.677, 5.97], [0.765, 8.012, 5.91], [6.854, 7.023, 9.835], [1.303, 0.606, 6.399], [10.314, 9.224, 5.299], [8.354, 7.576, 11.858], [5.412, 8.695, 6.193], [7.575, 3.194, 5.44], [2.366, 5.154, 11.784], [4.651, 9.207, 11.815], [4.77, 4.146, 10.086], [6.848, 7.03, 11.45], [8.926, 1.221, 10.933], [10.285, 4.131, 9.717], [4.936, 7.294, 6.935], [5.255, 4.338, 11.645], [0.809, 3.085, 10.415], [6.409, 2.52, 7.742], [6.594, 1.3, 8.804], [6.242, 6.45, 7.382], [2.186, 2.902, 9.572], [8.523, 5.543, 8.362], [9.476, 8.658, 11.344], [10.264, 0.127, 6.183], [8.047, 1.271, 9.552], [1.343, 3.801, 11.877], [3.181, 8.833, 12.473], [6.363, 5.509, 11.87], [5.722, 8.017, 12.042], [9.132, 2.937, 5.846], [0.816, 5.0, 5.77], [6.099, 10.469, 7.993], [2.159, 8.021, 10.217], [6.217, 2.586, 6.117], [9.75, 4.507, 8.236], [1.848, 6.517, 12.407], [9.269, 3.171, 7.451], [0.504, 5.069, 7.368], [4.152, 6.164, 6.059], [0.719, 6.55, 5.206], [4.391, 9.321, 10.215], [3.755, 4.588, 6.289], [3.801, 4.666, 12.428], [2.544, 9.824, 8.364], [3.454, 4.271, 7.853], [0.405, 8.597, 12.129], [7.463, 6.754, 8.375], [5.75, 2.888, 12.124], [8.4, 2.065, 12.188], [3.888, 0.28, 6.369], [4.923, 3.544, 5.791], [3.276, 8.686, 9.248], [9.679, 10.195, 7.646], [1.885, -0.666, 19.139], [2.035, 1.167, 22.718], [9.81, 1.159, 22.912], [3.44, 6.408, 23.208], [2.068, -0.59, 24.669], [7.319, -0.59, 24.669], [2.358, 1.086, 20.544], [8.38, 5.218, 16.01], [9.804, 4.655, 22.917], [7.314, 2.909, 24.684], [0.401, 4.688, 20.141], [4.116, 8.456, 19.258], [9.336, 3.316, 14.652], [7.112, 9.56, 16.975], [8.686, 2.906, 23.208], [2.064, 2.907, 24.678], [-0.371, -0.596, 24.728], [2.201, -0.228, 16.366], [2.027, 4.653, 22.721], [7.523, 0.936, 15.056], [7.277, 4.653, 22.722], [3.506, -0.569, 17.986], [7.286, 1.169, 22.722], [9.81, 8.153, 22.909], [8.641, 0.493, 18.686], [0.507, 1.167, 20.128], [0.777, 1.158, 24.3], [7.316, 6.406, 24.673], [2.881, 4.149, 18.528], [4.875, 6.413, 24.738], [7.424, 1.043, 17.232], [-0.28, -0.549, 19.493], [6.444, 7.843, 15.151], [8.075, 2.864, 21.112], [3.44, 2.91, 23.208], [6.028, 1.161, 24.305], [4.556, 8.158, 22.916], [1.799, 2.176, 16.64], [6.222, -0.57, 20.596], [2.923, 2.955, 21.029], [6.288, 6.506, 20.58], [2.096, 4.1, 14.6], [-0.195, 0.699, 16.041], [-0.375, 6.407, 24.733], [4.804, 3.017, 18.526], [4.88, -0.59, 24.73], [8.692, 6.404, 23.205], [4.872, 2.909, 24.737], [5.422, 8.212, 20.799], [3.445, -0.589, 23.204], [2.064, 6.406, 24.675], [6.024, 4.658, 24.308], [4.561, 1.162, 22.915], [7.518, 0.975, 20.511], [4.553, 4.661, 22.922], [2.206, 8.217, 20.543], [2.034, 8.157, 22.72], [2.384, 4.771, 20.398], [6.986, 4.627, 20.603], [8.89, -0.384, 21.058], [0.776, 8.154, 24.3], [8.957, 6.115, 20.941], [7.286, 8.157, 22.721], [1.958, 4.232, 16.59], [-0.378, 2.905, 24.734], [8.696, -0.594, 23.203], [6.026, 8.158, 24.302], [3.313, -0.627, 21.2], [0.311, 8.392, 20.547], [0.772, 4.653, 24.304], [3.298, 6.462, 21.096], [2.556, 2.583, 13.469], [-0.06, 4.043, 16.774], [1.817, 6.779, 19.053], [8.276, 2.846, 16.881], [-0.572, 6.332, 18.534], [4.207, 2.106, 14.433], [1.502, 1.152, 14.345], [6.147, 3.627, 14.949], [5.019, 2.812, 15.519], [9.13, 1.316, 14.091], [4.098, 3.775, 16.347], [6.152, 8.476, 16.494], [0.293, 8.426, 17.711], [8.506, 4.527, 19.17], [9.592, 5.397, 19.763], [6.121, 4.507, 17.922], [3.693, 1.227, 18.856], [1.314, 0.919, 15.918], [0.744, 7.021, 17.954], [9.1, 3.844, 16.122], [1.305, 6.238, 16.763], [6.329, 5.574, 16.265], [6.28, 7.278, 17.53], [4.737, 9.084, 16.588], [6.415, 1.708, 18.863], [5.27, 3.741, 20.263], [3.408, 1.843, 11.766], [5.426, 1.79, 16.596]]}, "run_times": ["melt and quench of 2 cells with the learned potential PET-MAD, 64 runs (171 atoms): 2,550 to 6,141 s each on 4 vCPUs (AMD EPYC, Intel Xeon).", "r²SCAN relaxation, 126 runs (171 atoms): 370 to 3,231 s each on 16 vCPUs (AMD EPYC, Intel Xeon).", "HSE06 single point, 4 runs (171 atoms): 713 to 1,000 s each on 16 vCPUs (AMD EPYC)."]}